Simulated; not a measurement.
{"material": "amorphous SiO₂/largely crystalline HfO₂ with an oxide layer of 50% Dy and 50% Pr", "family": "dipole layers between amorphous silica and largely crystalline hafnia", "design": {"dopant": "Pr", "codopant": "Dy", "share": 50}, "added_cations_1e14_per_cm2": {"Dy": 3.63, "Pr": 3.63}, "method": "Learned potentials made this structure. NEP89 quenched the two films, and PET-MAD relaxed them, and then, with every mass set to 25 u, melted the middle of the stack at 5000 K, held it at 3200 K for 4.5 ps, cooled it to 1400 K in 9 ps and then to 100 K, and relaxed it. r²SCAN in our DFT code at 500 eV (PAW, Γ point, dipole correction) then relaxed it for up to 12 steps, towards 0.12 eV/Å. Atoms tagged 0 stayed where the potentials put them, and those tagged 2 moved as one body. The undoped stacks' and crystalline oxides' values were calculated beforehand in our DFT code, with the same PAW files. A threshold shift is the vacuum step of a blank, which is the same stack with a layer of HfO₂, less this stack's. The learned potential is poor for open 4f shells, so it melted Y in place of Dy, and only the DFT relaxation tells the two apart. There Dy is trivalent, with its 4f electrons held in the core, so their levels are left out of the gap. The learned potential is poor for open 4f shells, so it melted La in place of Pr, and only the DFT relaxation tells the two apart. There Pr is trivalent, with its 4f electrons held in the core, so their levels are left out of the gap.", "check_against_measurements": {"summary": "This method missed its check against measured shifts twice. At first, against the stack with no layer, only three of La, Al, Y, Mg and Sc had the right sign, where four were asked. The blank was brought in after that, and Ti, Ta, Sr and three lanthanides were tried, the last with Y standing in for them in the melt. Differences between layers were then 0.32 V off (root mean square), where 0.25 was allowed and predicting no change gives 0.44. Against the blank, ten of the 11 shifts were too negative, and two of the three measured as positive weren't reproduced. The most negative shift was about twice the largest reported for it, and for the four new elements with negative measured shifts, differences were no better than predicting none. So the check supports a large change's direction, and not its size. Most measured doses are unknown, and two values are inferred from abstracts. The other elements, and the gap, thickness and energy, are unchecked.", "properties": {"threshold shift": {"bar": "missed, with differences between layers 0.32 V off, where 0.25 was allowed and predicting no change gives 0.44, and two of three measured positive shifts not reproduced", "least_change_taken_as_resolved": "0.75 V"}}}, "limits": "There is no silicon channel, gate metal or fixed charge, and the layer was put at the interface by hand. The potentials have no explicit long-range electrostatics. PET-MAD's energies favour large dipoles more than r²SCAN's do, so it probably exaggerates differences between layers. The slab's free faces can set its gap. The melt's height is fixed by an assumed volume for each oxide, which the added thickness mostly repeats.", "caution": "Some of these results are doubtful; see the notes after them.", "zero_of_the_shifts": "The blank only adds HfO₂ to HfO₂, which should shift nothing, yet its vacuum step lies 0.26 ± 0.05 V from that of the stack with no layer, for an unknown cause. So the zero of these shifts is unsure by about that much, and those from the blank were mostly more negative than the measured ones.", "cells": 128, "threshold_shift_V": {"mean": -0.549, "standard_error": 0.068}, "added_thickness_angstrom": {"mean": 2.633, "standard_error": 0.021}, "slab_gap_r2SCAN_plus_HSE06_opening_eV": {"mean": 4.974, "standard_error": 0.034}, "energy_per_cation_from_crystalline_oxide_eV": {"mean": -0.267, "standard_error": 0.031}, "single_cells_shifts_V": [0.25, 1.06, -0.48, -1.04, 0.45, -2.07, 0.55, -1.18, -1.26, -1.2, -0.23, -1.25, 0.01, -0.99, -0.17, 0.14, -1.15, -0.68, -1.15, 0.24, -1.31, -1.36, -0.26, -1.57, -0.65, -1.01, -1.55, 0.27, -0.99, -2.09, 0.46, -0.04, -0.76, 0.35, 0.19, -0.05, -0.52, 0.02, 0.23, -0.39, -0.35, -0.44, 0.53, 0.58, -0.55, -1.08, 0.04, 0.64, -0.09, -0.38, -0.91, -0.01, -0.28, 0.47, -0.0, -0.59, -0.9, -0.07, -0.16, -1.89, -1.0, -1.23, -0.74, -0.42, -1.39, -0.29, -0.15, -1.78, -2.09, -0.15, -1.48, 0.58, 0.68, -1.03, -1.41, -1.08, -2.66, -2.86, -0.47, 0.06, -0.61, 0.18, -0.39, -1.02, -0.1, -0.35, -0.02, -1.33, 0.12, -1.28, -0.17, -1.14, -0.24, -1.15, -0.73, -1.13, -1.51, -1.38, -1.33, -1.81, -2.11, -0.65, 0.69, 0.14, -0.41, -0.43, -0.04, -0.05, -0.27, -1.36, -0.58, -0.28, -0.18, 0.42, 0.11, 0.21, -0.25, -0.78, -2.05, -0.37, 0.43, -0.5, -0.04, -1.11, -0.12, -0.69, 0.57, 0.36], "report": "Means over 128 cells, each ± its standard error. Learned potentials melted, quenched and relaxed them, and r²SCAN relaxed their middles further.\nThreshold shift from the blank: −0.55 ± 0.07 V. Single cells scatter by 0.77 V, with quartiles of −1.13, −0.42 and −0.01 V.\nThat is a dipole of −0.20 ± 0.02 D for each added cation, counted positive where the hafnia's side is positive.\nFrom the stack with no layer, the shift would be −0.28 ± 0.08 V. The check against measurements didn't settle which zero is better.\nFormal ionic charges on the same atoms, with no electronic screening, would give −0.85 ± 0.31 V from the blank.\nIn 4 of the cells, HSE06 at fixed atoms moves the shift by +0.02 ± 0.02 V. That isn't included.\nMeasured with Dy alone, in other stacks: about −0.25 V from a 1 nm cap, of which an unknown share reached the interface (Van Elshocht et al., Journal of Vacuum Science and Technology B 27, 209, 2009).\nNo measured shift was compared for Pr.\nDy: effective coordination number 5.3, with Dy–O bonds of 2.26 Å. Of its oxygens, 45% also bind Si and 55% Hf. Its depths have a standard deviation of 2.0 Å.\nPr: effective coordination number 5.4, with Pr–O bonds of 2.42 Å. Of its oxygens, 47% also bind Si and 53% Hf. Its depths have a standard deviation of 1.9 Å.\nAgainst the stack with no layer, Si–O–Si bridges change by −2.6 ± 0.2 a cell, and oxygens on just one Si by +5.2 ± 0.4. Against the blank, whose HfO₂ itself opens about two bridges, they change by −0.5 ± 0.2 and +1.1 ± 0.3.\nThickness added to the stack with no layer: +2.63 ± 0.02 Å. The melt was held 2.83 Å taller, by an assumed 39.0 Å³ for each added cation with its oxygen, so this thickness mostly repeats an input.\nGap of the whole slab: 4.97 ± 0.03 eV, against 5.09 in the blank. It is r²SCAN's mean of 3.95 eV, plus the 1.02 eV that HSE06 adds in 4 of the cells.\nIn r²SCAN the highest filled state lies 95% on O, with 30% in the two unmelted outer layers. In r²SCAN the lowest empty state lies 48% on O, 37% on Hf, 7% on Pr, 5% on Si, with 56% in the two unmelted outer layers. A state's shares are as our DFT code divides it among the atoms, and another division would give other shares.\nEnergy to take in a cation from Dy₂O₃ (space group 206, relaxed in r²SCAN in VASP) and Pr₂O₃ (space group 206, relaxed in r²SCAN in VASP): −0.27 ± 0.03 eV. It includes what the fast quench leaves in the glass.\nThe learned potential is poor for open 4f shells, so it melted Y in place of Dy, and only the DFT relaxation tells the two apart. There Dy is trivalent, with its 4f electrons held in the core, so their levels are left out of the gap.\nThe learned potential is poor for open 4f shells, so it melted La in place of Pr, and only the DFT relaxation tells the two apart. There Pr is trivalent, with its 4f electrons held in the core, so their levels are left out of the gap.\nr²SCAN's root mean square force on the melted atoms was 0.21 eV/Å before it relaxed them. The largest force left in a cell has a median of 0.10 eV/Å, and is at most 1.87.", "notes_on_the_results": {"known_limit": "Where our DFT code holds a lanthanide's 4f shell in the core, it uses pslibrary's PAW files with an added f projector. That projector was set by agreement with VASP, so a repeat in VASP isn't wholly independent. "}, "run_times": ["melt and quench of 2 cells with the learned potential PET-MAD, 64 runs (164 atoms): 3,172 to 6,674 s each on 4 vCPUs (AMD EPYC, Intel Xeon).", "r²SCAN relaxation in our DFT code, 128 runs (164 atoms): 151 to 1,107 s each on 16 vCPUs (AMD EPYC, Intel Xeon).", "HSE06 single point in our DFT code, 4 runs (164 atoms): 592 to 872 s each on 16 vCPUs (AMD EPYC, Intel Xeon)."]}